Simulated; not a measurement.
{"formula": "Ta4CoAs", "space_group": "P4/mcc", "property": "relaxed structure and formation energy", "method": {"name": "r²SCAN", "program": "dft", "known_error": "On alloys and other crystals with few anions or none in our tests, it missed measured formation enthalpies by 0.05 eV per atom and volumes by 1.5% on average. Its competing phases and elements may have used any of our builds. Put on one zero, their energies agreed within 0.13 meV per atom in nine of ten, but about one magnetic run in fifty ended in another state."}, "notes": ["A learned potential took the relaxation's first steps, and DFT finished it. No distortion of lower symmetry was looked for, except any that an order of spins or orbitals brings, so the crystal may be unstable against one.", "The values with spin–orbit coupling rest on a further run, with no atom moved. All the others leave it out.", "The hull is built from a list of measured and predicted phases of these elements, in the same method. Most of those were relaxed by a learned potential and then loosely by DFT, which in a few left the potential's cell as it was.", "In our tests the cohesive energies of 22 transition metals missed by 0.4 eV per atom on average, and a compound carries its elements' errors in proportion.", "The states at the Fermi level are averaged over about 0.1 eV.", "The formation energy is relative to bcc Ta, ferromagnetic fcc Co (lower in r²SCAN than its usual form) and black As (not its usual form).", "r²SCAN puts the magnetic metals Cr, Fe and Co too low in energy beside many of their compounds, so one that has been made can seem unstable, most of all where that element is among its competing phases. In our tests, the formation energies of CoSb, Co₂P, Zr₂Co, HfCo₂, FeGe, FeSi and Cr₃Si lay about 0.1 to 0.2 eV per atom above measured ones, but those of Pt's alloys with Cr or Fe (CrPt₃, FePt, FePt₃ and Fe₃Pt) lay about as far below."], "structure": {"cell": {"a": 6.194, "c": 5.041}, "sites": [["Ta", "8m", 0.1472, 0.3277, 0], ["Co", "2a", 0, 0, 0.25], ["As", "2c", 0.5, 0.5, 0.25]], "relaxed_in": "r²SCAN", "before_relaxation": {"source": "a calculated one from the Alexandria database", "space_group": "P4/mcc", "cell": {"a": 6.236, "c": 5.065}, "sites": [["Ta", "8m", 0.1466, 0.3281, 0], ["Co", "2a", 0, 0, 0.25], ["As", "2c", 0.5, 0.5, 0.25]]}}, "values": {"formation_energy_eV_per_atom": -0.31, "energy_above_hull_meV_per_atom": 74, "cohesive_energy_eV_per_atom": 6.88, "band_gap_eV": 0.0, "states_at_fermi_level_per_eV_per_atom": 0.39, "unenhanced_sommerfeld_coefficient_mJ_per_K2_per_mol_of_atoms": 0.91, "density_g_per_cm3": 14.73, "volume_Å3_per_atom": 16.11, "magnetic_order": "none", "formation_energy_with_spin_orbit_eV_per_atom": -0.319, "band_gap_with_spin_orbit_eV": 0.0, "states_at_fermi_level_with_spin_orbit_per_eV_per_atom": 0.39, "dimensions_of_bonding": 3, "is_polar": false, "nearest_neighbours_Å": {"As–As": 2.52, "Co–Co": 2.52, "Ta–Co": 2.56}, "neighbours": {"Ta": "2 Co at 2.56 Å, 2 As at 2.74 Å and 11 Ta at 2.81 to 3.44 Å", "Co": "2 Co at 2.52 Å and 8 Ta at 2.56 Å", "As": "2 As at 2.52 Å and 8 Ta at 2.74 Å"}, "lowest_mixture_of_other_formulas": [{"formula": "Ta3As", "space_group": "P4_2/n", "share_of_atoms": 0.667, "formation_energy_eV_per_atom": -0.402, "structure_is_from": "the Materials Project"}, {"formula": "TaCo", "space_group": "Pm-3m", "share_of_atoms": 0.333, "formation_energy_eV_per_atom": -0.207, "structure_is_from": "the Materials Project"}], "energy_above_that_mixture_meV_per_atom": 27}, "notes_on_the_results": {"notes": ["The crystal lies 74 meV per atom above another structure of this formula, one built by analogy with a form of Ta₄CoSi, in space group I422. That structure has a formation energy of −0.384 eV per atom and 15.9 Å³ per atom, and is listed with 6 atoms in its primitive cell. On its own mesh of k-points, that structure's gap is zero in r²SCAN.", "No lower state came from starting with parallel or opposed spins."]}, "run_times": {"relaxation_and_ground_state": ["The learned potential PET-OMat, first guess at the structure, which DFT may not use (12 atoms): 9 s on 4 vCPUs (AMD EPYC).", "r²SCAN single point, 9 runs (12 atoms): from 13 s (160 k-points, light settings) to 35 s (160 k-points, spin-polarised, light settings) on 4 vCPUs (Intel Xeon), summing to 3.7 min.", "r²SCAN single point, 4 runs (24 atoms, spin-polarised, light settings): from 10 s (80 k-points) to 24 s (96 k-points) on 16 vCPUs, summing to 71 s.", "r²SCAN relaxation, 2 runs (12 atoms): 6 s (180 k-points, 5 steps) and 11 s (448 k-points, 4 steps) on 16 vCPUs (AMD EPYC).", "r²SCAN single point with band energies (12 atoms, 250 k-points, bands at 138 k-points): 11 s on 16 vCPUs (AMD EPYC).", "r²SCAN single point with density of states (12 atoms, 108 k-points, 864-point k-mesh for the density of states): 39 s on 4 vCPUs (Intel Xeon).", "r²SCAN+SOC single point with density of states (12 atoms, 108 k-points, 864-point k-mesh for the density of states): 25 s on 16 vCPUs (AMD EPYC).", "Together these used 51 vCPU-minutes."]}}